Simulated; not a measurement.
{"formula": "Zn3BeTe4", "space_group": "P-43m", "property": "core-level binding energy in X-ray photoemission", "of": {"line": "Zn 2p3/2"}, "method": {"name": "HSE06 without the valence electrons' spin–orbit coupling, with a core electron taken out of one atom in a supercell of 32 atoms, and the valence electrons relaxed (ΔSCF)", "program": "dft", "known_error": "In our tests without moments, this calculation in HSE06 put 15 measured lines of elements past Ti too low by 0.4 to 2.8 eV, so only differences between one element's crystals should be set against measurements."}, "notes": ["The hole leaves the supercell charged. The DFT code adds 0.29 eV for its periodic images, with the electrons' permittivity of 7.6 that it gives in r²SCAN.", "Counted from the valence band's top, an energy tells as much of that top as of the atom's charge, and a spectrum that is counted from the Fermi level would lie higher.", "If the valence band's top is mainly of the p states of Te, spin–orbit coupling would raise it, and the energy with it, by tenths of an eV.", "The energies are the calculation's own, with no measured line to set their scale. In the supercell, the DFT code's search for a lower state of the electrons was off. Satellites, vibrations and surfaces are left out.", "The remaining notes are on the crystal's structure and ground state.", "The gap in r²SCAN+rVV10 is typically 20 to 30% too narrow, by our tests.", "With spin–orbit coupling a gap in r²SCAN+rVV10 is usually too narrow, so it needn't be nearer the real one than the gap without."], "structure": {"cell": {"a": 5.972}, "sites": [["Zn", "3c", 0, 0.5, 0.5], ["Be", "1a", 0, 0, 0], ["Te", "4e", 0.2393, 0.2393, 0.2393]], "relaxed_in": "r²SCAN+rVV10", "starting_structure": "a calculated one, made by putting other elements into a structure from the Materials Project or the Crystallography Open Database and relaxing it with the learned potential PET-OMat"}, "values": {"binding_energy_from_the_valence_band_top_eV": 1018.73, "counted_from": "the valence band's top"}, "ground_state": {"method": "r²SCAN+rVV10", "program": "dft", "energy_above_hull_meV_per_atom": 12, "magnetic_order": "none"}, "notes_on_the_results": {"notes": ["The same calculation in plain r²SCAN gives 1024.27 eV. Part of that difference is the core's own, and alike in all of the element's crystals."]}, "run_times": {"this_property": ["HSE06 single point (8 atoms, 32 k-points): 9 s on 16 vCPUs (AMD EPYC).", "r²SCAN DFPT permittivity and Born charges with their ground state (8 atoms, 5×5×5 k-mesh, further k-points of its own for the field's response): 41 s on 4 vCPUs (Intel Xeon 6975P-C).", "pydefect, image-charge correction: 3 s on 4 vCPUs (AMD EPYC).", "HSE06 ΔSCF core-level binding energy from a ground state and a spin-polarised core-hole run (32 atoms, 2×2×2 k-mesh): 13 min on 16 vCPUs (AMD EPYC).", "r²SCAN+rVV10 single point (8 atoms, 32 k-points): 6 s on 4 vCPUs (AMD EPYC).", "r²SCAN single point (8 atoms, 32 k-points): 5 s on 4 vCPUs (AMD EPYC).", "r²SCAN ΔSCF core-level binding energy from a ground state and a spin-polarised core-hole run (32 atoms, 2×2×2 k-mesh): 34 s on 16 vCPUs (AMD EPYC).", "Together these used 3.6 vCPU-hours."]}}